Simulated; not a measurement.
{"formula": "Li2TaNbO6", "space_group": "R3", "property": "point defect", "of": {"defect": "Mn on Li's site", "site": ["Li", "3a", 0, 0, 0]}, "method": {"name": "HSE06 supercell at one k-point, with the atoms relaxed from where r²SCAN left them after a search in PBEsol, and corrected for its size", "program": "VASP 6.6.1, with our DFT code for the band gap and the permittivities, and pydefect 0.10.1 for the correction", "known_error": "Twelve levels of V to Ni in five semiconductors, none an oxide or halide, lay 0.2 eV too near the valence band on average and up to 0.75; those tests had no relaxation in the hybrid."}, "notes": ["Only the nearest neighbours are listed, so longer bonds may be left out. An element's sites are numbered in the order in which the structure lists them.", "In such a compound of Nb and Ta, HSE06's gap may be too wide as well as too narrow, and the levels' depths err with it.", "The remaining notes are on the crystal's structure and ground state.", "In a wide-gap oxide of Ti, V, Nb, Ta, Mo or W, the gap in r²SCAN is typically 0 to 15% below the measured edge of absorption, by our tests."], "caution": "Some of these results are doubtful; see the notes after them.", "structure": {"cell": {"a": 5.136, "c": 13.84}, "sites": [["Li", "3a", 0, 0, 0], ["Li", "3a", 0, 0, 0.4965], ["Ta", "3a", 0, 0, 0.7152], ["Nb", "3a", 0, 0, 0.2159], ["O", "9b", 0.0456, 0.3437, 0.7814], ["O", "9b", 0.0466, 0.7029, 0.2817]], "relaxed_in": "r²SCAN", "starting_structure": "an ordered model of a disordered alloy, made by putting other elements into a structure from the Materials Project or the Crystallography Open Database and relaxing it with the learned potential PET-OMat"}, "values": {"host_band_gap_eV": 5.15, "stable_charges": null, "transition_levels": [{"charges": "+5/+4", "above_valence_band_eV": null, "below_conduction_band_eV": null}, {"charges": "+4/+3", "above_valence_band_eV": null, "below_conduction_band_eV": null}, {"charges": "+3/+2", "above_valence_band_eV": null, "below_conduction_band_eV": null}, {"charges": "+2/+1", "above_valence_band_eV": null, "below_conduction_band_eV": null}, {"charges": "+1/0", "above_valence_band_eV": null, "below_conduction_band_eV": null}]}, "ground_state": {"method": "r²SCAN", "program": "our DFT code", "energy_above_hull_meV_per_atom": 2, "magnetic_order": "none"}, "notes_on_the_results": {"notes": ["Charges from +6 to −2 were calculated, in a supercell of 80 atoms whose images lie 10.3 Å apart. There, at one mean-value k-point, away from Γ, VASP relaxed 112 defect structures with PBEsol, and then, with r²SCAN, the best at each charge that the defect held. A relaxation stops, often at its first step in the second functional, once it is predicted to gain under 4 meV more in the first or 8 meV in the second, and that gain is counted. One that runs out of steps may have up to 50 meV left. The size correction (after Kumagai and Oba) uses a static permittivity of 29 to 41 by axis. Each of two sites of Li had its own search through the charges. The numbers here are for the site Li1, on which the defect costs least in PBEsol at a charge of +4.", "VASP then relaxed the perfect cell and ten of the defect's structures in HSE06, on the same lattice. The perfect cell's atoms moved by up to 0.02 Å, which gained 0.12 eV, and the defect's structures were given the same moves beforehand. The valence-band top is the perfect cell's highest level, moved by r²SCAN's step from its k-point to the true top. The gap of 5.15 eV is HSE06's by our DFT code on r²SCAN's structure, plus the 0.05 eV by which relaxing widened it at the cell's k-point. These values leave out spin–orbit coupling, which narrows the ground state's gap by 0.07 eV.", "The study in r²SCAN has these doubts. At a charge of +5, but for the move of the valence-band top to HSE06's, holes are bound hardly more deeply than in the perfect crystal, if at all, and may lie on the host. So that charge isn't counted. Whether a charge more positive than +4 is stable isn't known, since that turns on an energy that this method can't give. The hybrid started only from its structures, so a level beside a charge of +5 isn't settled here either.", "With r²SCAN, VASP also ran the states that are stable or nearly so in a larger supercell, of 190 atoms whose images lie 13.7 Å apart, but not every run there finished and came to rest. So they all keep the first cell's energies.", "As the Fermi level rises through the gap, the defect's charge seems to go from +5 to +4, then +3, then +2, then +1, then 0. (+5/+4) isn't settled, and came out 0.30 eV above the valence-band top and 4.85 eV below the conduction-band bottom. (+4/+3) isn't settled, and came out 0.42 eV above the valence-band top and 4.73 eV below the conduction-band bottom. (+3/+2) isn't settled, and came out 2.12 eV above the valence-band top and 3.03 eV below the conduction-band bottom. (+2/+1) isn't settled, and came out 2.53 eV above the valence-band top and 2.62 eV below the conduction-band bottom. (+1/0) isn't settled, and came out 4.59 eV above the valence-band top and 0.56 eV below the conduction-band bottom. No negative state was found to be stable in the gap.", "Counting from the valence-band top, the study from r²SCAN's energies, in HSE06's gap of 5.10 eV on r²SCAN's structure, has (+6/+5) at 0.39 eV; (+5/+4) at 0.52 eV; (+4/+3) at 0.61 eV; (+3/+2) at 2.70 eV; (+2/+1) at 2.90 eV; (+1/0) not settled. Not all of that study's levels are settled.", "At a charge of +4, with two unpaired electrons and 74% of the atoms' spin on one Mn, it has 6 O at 1.86 to 1.93 Å, where Li had 6 O at 2.07 to 2.25 Å, and lies 0.3 Å off the site. At a charge of +3, with three unpaired electrons and 95% of the atoms' spin on one Mn, it has 6 O at 1.91 Å, where Li had 6 O at 2.07 to 2.25 Å. At a charge of +5, with one unpaired electron and 60% of the atoms' spin on one Mn, it has 6 O at 1.86 to 1.94 Å, where Li had 6 O at 2.07 to 2.25 Å, and lies 0.3 Å off the site. At a charge of +2, with four unpaired electrons and 95% of the atoms' spin on one Mn, it has 6 O at 1.94 to 2.19 Å, where Li had 6 O at 2.07 to 2.25 Å. At a charge of +1, with five unpaired electrons and 95% of the atoms' spin on one Mn, it has 6 O at 2.08 to 2.27 Å, where Li had 6 O at 2.07 to 2.25 Å.", "At a charge of −1 the run of a structure that isn't among the stable ones in r²SCAN didn't finish soundly, and is left out.", "The defect's own relaxation in HSE06 gained 0.24 eV at +6, 0.60 eV at +5, 0.37 eV at +4, 0.04 eV at +3, 0.02 eV at +2, 0.02 eV at +1, 0.05 eV at 0 and 0.17 eV at −2. At a charge of 0 a carrier has a wide orbital, which in so small a cell gains up to 0.16 eV too much by exchange with itself, so it may be bound that much less.", "The following capture's numbers are only for information, and aren't settled, since its level isn't. At a charge of +2 the defect can capture an electron from the conduction-band bottom, which frees 2.62 eV. The atoms then move, by 2.8 amu^½ Å in mass-weighted distance, and give 1.55 eV to phonons, so the emission peaks at 1.07 eV. Of that relaxation, 0.35 eV is the correction for the cell's size, mostly for the ions' polarisation beyond it. The motion and its forces are only those within the cell. By the forces that set off that motion, the phonons' mean energy is 62 meV, and so the Huang–Rhys factor is 25. That makes the band 0.73 eV wide at half its height in the cold, and 0.80 eV at 300 K. The two states' parabolas cross 0.18 eV up, which is the classical barrier to capture without light. Any error in HSE06's gap passes into these energies.", "Where Mn has a partly filled d or f shell, its levels are less sure, since its starting structures and spins are r²SCAN's, and a hybrid too can misplace such a shell. At a charge of +5 the host's own atoms have taken moments in the hybrid, which the runs without spin lack. That can make it far too stable, so these levels and energies can't be trusted. That near the valence-band top, and at so high a charge, (+5/+4) may not lie in the gap at all, given the error of the correction for the cell's size. At a charge of +5 the correction for the cell's size is 1.6 eV. It takes the charge as a point, and hasn't been tested here at so high a charge, so what rests on that state is less sure than usual.", "The levels on the other site are only for information, and are from r²SCAN's energies, counted from HSE06's valence-band top. On Li2 it costs 0.10 eV more in mid-gap, and has (+6/+5) at 0.35 eV; (+5/+3) at 0.54 eV; (+3/+2) at 2.63 eV; (+2/+1) at 2.87 eV; (+1/0) at 4.56 eV."]}, "run_times": {"this_property": ["Our DFT code, r²SCAN single point (10 atoms, 98 k-points): 5 s on 4 vCPUs (AMD EPYC).", "Our DFT code, HSE06 single point with band energies (10 atoms, 4×4×4 k-mesh, bands at 6 k-points): 18 s on 16 vCPUs (AMD EPYC).", "Our DFT code, r²SCAN single point with band energies (10 atoms, 6×6×6 k-mesh, bands at 4 k-points): 12 s on 4 vCPUs (Intel Xeon Platinum 8488C).", "Our DFT code, r²SCAN DFPT Γ-point phonons, permittivity and Born charges with their ground state (10 atoms, 98 k-points, further k-points of its own for the field's response): 14 s on 16 vCPUs (AMD EPYC).", "pydefect, finite-size charge corrections, 122 runs: 2 to 4 s each on 4 vCPUs, summing to 5.5 min.", "Its runs, timed or not, include those on the perfect crystal, and the semilocal search for the defect's structures."]}}